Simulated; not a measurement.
{"formula": "ScNiPtGa", "space_group": "P-3m1", "property": "plasma frequency and Fermi velocity", "method": {"name": "r²SCAN", "program": "The DFT code and BoltzTraP2 26.3.1", "known_error": "In our tests on 28 metals, its plasma frequencies missed the measured ones by 13% in the median and were mostly too high, most of all in the magnets Fe and FeSn, at 1.7 and 2.6 times the measured."}, "notes": ["BoltzTraP2 interpolated the bands from 198 irreducible k-points. The sums over the Fermi surface are at 300 K, without spin–orbit coupling. The plasma frequency is Drude's, unscreened. All electrons are taken to have one mean free path λ, which isn't calculated. Correlations that make electrons heavier are left out."], "structure": {"cell": {"a": 4.159, "c": 8.396}, "sites": [["Sc", "2d", "1/3", "2/3", 0.2367], ["Ni", "2d", "1/3", "2/3", 0.9268], ["Pt", "2d", "1/3", "2/3", 0.6043], ["Ga", "1a", 0, 0, 0], ["Ga", "1b", 0, 0, 0.5]], "relaxed_in": "r²SCAN", "starting_structure": "a calculated one from the Open Quantum Materials Database"}, "values": {"plasma_frequency_eV": 4.39, "rms_fermi_velocity_1e5_m_per_s": 4.47, "resistivity_times_mean_free_path_1e-16_ohm_m2": 12.6, "lowest_plasma_frequency_eV": 3.33, "highest_plasma_frequency_eV": 4.84, "resistivity_times_mean_free_path_along_best_axis_1e-16_ohm_m2": 10.6, "resistivity_times_mean_free_path_along_worst_axis_1e-16_ohm_m2": 20.8}, "ground_state": {"method": "r²SCAN", "program": "dft", "energy_above_hull_meV_per_atom": 47, "magnetic_order": "none"}, "notes_on_the_results": {"notes": ["The plasma frequency is 4.84 eV in the ab plane and 3.33 along c, with a root mean square of 4.39. On their own k-mesh, these sums have 0.58 states per eV and atom at the Fermi level.", "The resistivity times λ is 10.6 × 10⁻¹⁶ Ω m² in the ab plane and 20.8 along c, with a harmonic mean of 12.6."]}, "run_times": {"this_property": ["r²SCAN single point with band energies (8 atoms, 450 k-points, bands at 84 k-points): 9 s on 4 vCPUs (AMD EPYC).", "r²SCAN single point with band energies, 2 runs (8 atoms, 450 k-points): 7 s (bands at 198 k-points) and 11 s (bands at 320 k-points) on 16 vCPUs (Intel Xeon).", "BoltzTraP2, band interpolation and Boltzmann transport, 2 runs (8 atoms, 5 bands): 5 s (84 irreducible k-points) and 5 s (198 irreducible k-points) on 4 vCPUs (Intel Xeon).", "Together these used 6.1 vCPU-minutes."]}}